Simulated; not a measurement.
{"material": "amorphous Ti₅₀Zr₃₂La₁₈ oxide", "nominal_atomic_percent": {"La": 6.19, "O": 65.64, "Ti": 17.18, "Zr": 11.0}, "how_its_cells_were_made": "The learned potential PET-MAD-S 1.6 cooled 6 melts of about 99 atoms (starting temperature 3600 to 4000 K) at 78 to 87 K/ps, with its pressure corrected to DFT's, to 45% of their starting temperature, and then to 300 K in a few ps. VASP, in r²SCAN+rVV10 without spin, then relaxed each glass's atoms and volume at 0 K. Springs kept the hot anions from pairing. So fast a quench leaves more disorder than a real glass has, and the composition may really crystallise or unmix.", "cell": "Number 6 of 6. One cell's values scatter about the glass's.", "atoms_in_the_cell": {"La": 6, "O": 65, "Ti": 17, "Zr": 11}, "structure": {"method": "A learned potential's quench, last relaxed in r²SCAN+rVV10 by our DFT code.", "cubic_cell_side_angstrom": 10.537, "positions_angstrom": {"La": [[0.34, 4.03, 6.45], [7.11, 0.26, 0.5], [8.95, 3.24, 0.07], [7.8, 1.35, 7.1], [8.04, 4.38, 3.91], [4.03, 5.82, 4.23]], "O": [[3.78, 2.36, 0.14], [8.96, 1.11, 9.24], [4.13, 0.54, 6.68], [0.27, 4.14, 9.01], [1.65, 5.84, 7.47], [5.83, 4.52, 2.92], [5.31, 0.96, 2.09], [8.71, 8.72, 0.39], [1.52, 4.81, 4.38], [0.71, 6.25, 0.57], [7.7, 1.84, 4.86], [3.33, 3.04, 8.18], [5.87, 0.96, 8.74], [3.33, 7.72, 0.13], [3.56, 4.52, 6.15], [6.15, 8.97, 9.41], [3.5, 9.48, 3.13], [10.12, 2.7, 3.83], [8.45, 9.36, 7.71], [0.37, 0.09, 3.0], [4.91, 2.44, 4.22], [9.88, 7.22, 7.95], [0.55, 9.77, 7.05], [2.1, 7.08, 2.93], [5.87, 9.05, 1.68], [6.47, 2.47, 0.39], [5.81, 10.28, 4.57], [8.0, 4.89, 1.36], [10.41, 8.29, 2.21], [7.72, 2.26, 2.57], [2.92, 7.8, 5.65], [9.55, 0.09, 5.11], [5.29, 7.79, 4.6], [4.72, 6.7, 1.83], [3.05, 9.36, 8.24], [4.03, 6.85, 7.86], [7.19, 6.55, 7.7], [7.58, 6.95, 2.69], [1.53, 7.65, 9.1], [1.39, 1.28, 9.25], [9.38, 0.87, 1.29], [2.65, 5.03, 9.81], [7.82, 10.29, 3.04], [1.88, 2.26, 5.29], [4.07, 10.05, 10.45], [10.37, 1.7, 7.05], [9.95, 6.15, 5.49], [0.34, 9.62, 9.88], [5.43, 8.91, 6.92], [5.27, 4.83, 8.4], [0.45, 8.24, 4.66], [0.86, 3.14, 1.16], [2.89, 1.68, 2.49], [6.19, 5.56, 5.64], [7.46, 3.51, 8.74], [7.78, 8.07, 5.34], [5.84, 2.91, 6.87], [8.41, 3.99, 6.35], [9.12, 6.14, 9.92], [6.62, 6.89, 0.02], [5.12, 4.51, 0.41], [2.08, 10.19, 4.9], [1.86, 9.81, 1.24], [3.09, 4.35, 2.33], [9.97, 5.56, 2.86]], "Ti": [[2.26, 9.15, 9.95], [5.18, 8.08, 0.36], [3.51, 5.01, 7.98], [6.35, 7.35, 6.25], [4.86, 10.0, 8.36], [9.15, 1.12, 3.34], [10.51, 0.41, 8.56], [2.5, 7.58, 7.43], [0.52, 6.36, 4.04], [10.35, 9.83, 1.17], [3.61, 0.14, 1.74], [0.41, 6.07, 9.22], [0.64, 0.6, 5.69], [1.5, 9.1, 3.35], [6.92, 4.57, 7.23], [6.36, 1.3, 3.78], [6.22, 5.57, 1.35]], "Zr": [[3.94, 2.49, 6.1], [1.97, 3.02, 9.99], [4.03, 9.51, 5.28], [4.74, 3.01, 1.88], [1.49, 3.05, 3.13], [6.82, 8.61, 3.47], [9.66, 8.32, 6.27], [2.7, 6.06, 1.13], [5.41, 2.97, 9.28], [9.2, 6.77, 1.35], [8.1, 7.83, 9.08]]}}, "density": {"method": "The volume that VASP's r²SCAN+rVV10 gave after the learned potential's quench.", "known_error": "It was 4% from the measured density (root mean square) in 45 oxide glasses and dense films.", "g_per_cm3": 5.24}, "thermal_conductivity": {"method": "Calculated by the harmonic theory of Allen and Feldman, in r²SCAN+rVV10 without spin, by our plane-wave PAW DFT code. That relaxed the cell's atoms again at its volume, to 0.003 eV/Å, and found its force constants by perturbation theory, at 500 eV and Γ. They were interpolated to 4×4×4 wavevectors, with the long-ranged forces of the Born charges. A mode's diffusivity sums its couplings to the others by the heat flux, and we gave that sum's delta function a Gaussian's standard deviation of 1.2 meV, which is four spacings of the lower half of the modes. The modes have Bose–Einstein statistics, and the structure is frozen at every temperature. Anharmonicity, the long free paths of sound waves, any electrons' heat and a film's interfaces are left out.", "known_error": "It usually reads low, and it failed its check on films. For about 55 bulk oxide glasses at room temperature, it gave a median 0.8 of the measured value, and 0.65 to 1.1 for eight in ten. About a quarter of those were measured as diffusivities, which we multiplied by our own heat capacities. For 19 oxide and nitride films the median was 0.8 too, but that range was 0.5 to 1.6, and it predicted the changes between one laboratory's films no better than assuming none. In–Zn and In–Ga–Zn oxides read 0.45 to 0.75, and no oxide of Hf or Zr could be checked. Other temperatures are nearly unchecked, and the cold values can be much lower still, as Si₃N₄'s was at 100 K.", "at_300_k_w_per_m_k": 1.07, "along_x_y_and_z_at_300_k_w_per_m_k": [1.06, 1.05, 1.1], "by_temperature_w_per_m_k": {"100 K": 0.479, "150 K": 0.705, "200 K": 0.87, "250 K": 0.986, "300 K": 1.07, "400 K": 1.17, "500 K": 1.22, "600 K": 1.26}}, "dielectric_response": {"method": "Perturbation theory in r²SCAN+rVV10 by our DFT code, on a shifted 2×2×2 mesh, with the ions' part from the harmonic modes at Γ. One soft mode can dominate that part in a cell.", "known_error": "These weren't themselves checked against measurements. In 356 oxide cells both constants were a median 2% above those of a method in VASP, whose static constant erred by about 25% against measured oxides. That one was 1.6 to 1.8 times too high for five of nine films with much La or Zr, and only 0.4 to 0.6 of the four highest measured constants, those of Nb₂O₅, SrTa₂O₆, LaLuO₃ and a bismuth borate.", "electronic_dielectric_constant": 5.27, "static_dielectric_constant": 31.9, "mean_born_charges_e": {"La": 4.53, "O": -2.63, "Ti": 4.93, "Zr": 5.46}}, "run_times": ["r²SCAN+rVV10 relaxation, perturbation theory with a field and Allen–Feldman sums in our DFT code (99 atoms): 543 s on 16 vCPUs (AMD EPYC)."]}